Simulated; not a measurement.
{"formula": "Li3OsCl8", "space_group": "C222", "property": "effective masses", "method": {"name": "r²SCAN without spin–orbit coupling or phonons, as the bare bands' conductivity masses, averaged over each edge's carriers at 300 K", "program": "The DFT code and BoltzTraP2 26.3.1"}, "notes": ["A carrier's mass is the harmonic mean over directions.", "The distance to the next band is the least at one k-point, among the states within 0.1 eV of the edge.", "Spin–orbit coupling on its heavy atoms can change the masses markedly.", "The moments are held in their order, which a real crystal may have lost at 300 K. Another order, even of nearly the same energy, can halve or double a heavy mass.", "Values are capped at 50 mₑ. A heavier mass is only rough, and the interpolation's noise can make it far too light.", "The remaining notes are on the crystal's structure and ground state.", "With spin–orbit coupling a gap in r²SCAN is usually too narrow, so it needn't be nearer the real one than the gap without.", "The magnetic orders were compared without spin–orbit coupling, which is strong on Os, and can change which is lowest.", "r²SCAN can choose the wrong magnetic order, or give one to a crystal that really has none."], "caution": "Some of these results are doubtful; see the notes after them.", "structure": {"cell": {"a": 7.433, "b": 9.917, "c": 7.502}, "sites": [["Li", "2a", 0, 0, 0], ["Li", "4k", 0.25, 0.25, 0.819], ["Os", "2d", 0, 0, 0.5], ["Cl", "4g", 0, 0.2392, 0], ["Cl", "4h", 0, 0.2309, 0.5], ["Cl", "8l", 0.2229, 0.0024, 0.7177]], "relaxed_in": "r²SCAN", "starting_structure": "a calculated one from the Alexandria database"}, "values": {"electron_mass_mₑ": 6.5, "electron_masses_by_direction_mₑ": {"along a": 2.6, "along b": 16, "along c": "over 50"}, "electron_density_of_states_mass_mₑ": 5.9, "effective_density_of_conduction_states_at_300_K_per_cm3": 3.6e+20, "distance_to_the_next_conduction_band_of_its_spin_eV": 0.09, "hole_mass_mₑ": 3.6, "hole_masses_by_direction_mₑ": {"along a": 1.3, "along c": 19, "along b": "over 50"}, "hole_density_of_states_mass_mₑ": 6.9, "effective_density_of_valence_states_at_300_K_per_cm3": 4.5e+20, "distance_to_the_next_valence_band_of_its_spin_eV": 0.0}, "ground_state": {"method": "r²SCAN", "program": "dft", "energy_above_hull_meV_per_atom": 41, "magnetic_order": "antiferromagnetic"}, "notes_on_the_results": {"notes": ["Electrons: 2.56 mₑ along a, 16.1 along b and 140 along c, with a harmonic mean of 6.52. Their density-of-states mass, with all bands and valleys, is 5.89 mₑ. At the edge's own wavevector, the next band of its spin lies 0.24 eV higher. Among the states within 0.1 eV of the edge, that vertical distance falls to about 0.09 eV.", "Holes: 1.31 mₑ along a, 19.1 along c and 63 along b, with a harmonic mean of 3.60. Their density-of-states mass, with all bands and valleys, is 6.85 mₑ. At the edge's own wavevector, the next band of its spin lies 0.06 eV lower. Among the states within 0.1 eV of the edge, that vertical distance falls to zero.", "The gap of these bands, 0.73 eV, is well under HSE06's, 1.48, so their edges may be other states than the real ones, or have other shapes.", "The magnetic cell is twice as large as the crystal's primitive cell. That folds the bands, so the next band can be the same one, brought from another wavevector.", "The remaining notes are on the crystal's structure and ground state.", "Without a U, the gap in r²SCAN of a compound with moments on an open d shell can be several times too narrow."], "on_the_method": {"known_error": "We have no test on magnets or on bands as narrow as its electrons' and holes', whose masses depend strongly on the functional, and whose real carriers often hop as small polarons."}}, "run_times": {"this_property": ["r²SCAN single point with band energies, 6 runs (24 atoms, 72 k-points, spin-polarised): from 17 s (bands at 1 k-point) to 4.1 min (bands at 320 k-points) on 16 vCPUs (Intel Xeon), summing to 12 min.", "BoltzTraP2, band interpolation and Boltzmann transport (24 atoms, 16 bands, 333 irreducible k-points): 4 s on 4 vCPUs (AMD EPYC).", "Together these used 3.1 vCPU-hours."]}}